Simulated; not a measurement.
{"formula": "Ba2Pd4ZnSb3", "space_group": "P-4m2", "property": "Mössbauer parameters", "of": {"nucleus": "121Sb"}, "method": {"name": "r²SCAN", "program": "dft", "known_error": "In our tests its isomer shifts missed 16 measured ones by 0.5 mm/s on average, and its quadrupole couplings missed 83 measured ones of various elements, three of them Sb's, by 10% in the median."}, "notes": ["The parameters are for atoms at rest. Velocities are for the γ ray of 37.13 keV. The coupling is eQVzz, for the ground level's tabulated quadrupole moment Q of −543 mb (Stone, IAEA, INDC(NDS)-0833, 2021). A site's number counts its element's sites in the structure's order.", "The isomer shift is against InSb, from the density at the nucleus by a straight line that is fitted to the measured shifts of 16 sites. In our tests that line put InSb itself at +0.47 mm/s, and not at zero. How well it ranks similar crystals hasn't been tested.", "Spin–orbit coupling is left out, which can move the gradients at and beside Sb. In our tests it moved some heavy elements' by next to nothing, and Bi's in Bi₂Se₃ by over half."], "values": {"sites": {"Sb1": {"isomer_shift_mm_per_s": 1.16, "quadrupole_coupling_mm_per_s": 5.68, "Vzz_1e21_V_per_m2": -13.0, "asymmetry": 0, "Vzz_axis": "along c"}, "Sb2": {"isomer_shift_mm_per_s": 0.96, "quadrupole_coupling_mm_per_s": -2.21, "Vzz_1e21_V_per_m2": 5.03, "asymmetry": 0.76, "Vzz_axis": "along c (towards a neighbouring Pd)"}}, "mean_isomer_shift_mm_per_s": 1.03}, "structure": {"cell": {"a": 4.716, "c": 10.616}, "sites": [["Ba", "2g", 0, 0.5, 0.2491], ["Pd", "1a", 0, 0, 0], ["Pd", "1b", 0.5, 0.5, 0], ["Pd", "2g", 0, 0.5, 0.6153], ["Zn", "1c", 0.5, 0.5, 0.5], ["Sb", "1d", 0, 0, 0.5], ["Sb", "2g", 0, 0.5, 0.8737]], "relaxed_in": "r²SCAN", "starting_structure": "a calculated one from the Alexandria database"}, "ground_state": {"method": "r²SCAN", "program": "dft", "energy_above_hull_meV_per_atom": 36, "magnetic_order": "none"}, "notes_on_the_results": {"notes": ["By Löwdin's projections, Sb1's valence shell holds 1.54 s and 3.68 p electrons, of which the p orbital along the axis of Vzz holds 1.25 electrons, and the two across it 1.21 each on average; Sb2's valence shell holds 1.54 s and 3.52 p electrons, of which the p orbital along the axis of Vzz holds 1.15 electrons, and the two across it 1.19 each on average. These counts move charge from anions to cations, so they compare only between sites with like neighbours, and to about 0.03 electron. In our tests an imbalance of under 0.2 electron followed the gradient poorly. In a few test crystals an s electron was worth about −19 mm/s of shift, and a p electron +1."]}, "run_times": {"this_property": ["r²SCAN single point with electric field gradients (10 atoms, 1,620 k-points): 34 s on 16 vCPUs (AMD EPYC).", "r²SCAN single point with electric field gradients (10 atoms, 768 k-points): 84 s on 4 vCPUs (AMD EPYC).", "r²SCAN single point (10 atoms, 384 k-points): 57 s on 4 vCPUs (AMD EPYC).", "Together these used 18 vCPU-minutes."]}}